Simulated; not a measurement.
{"formula": "GeSe2", "space_group": "Fdd2", "property": "quasiparticle band gap", "method": {"name": "G₀W₀ from r²SCAN, without phonons or spin–orbit coupling, but for the values that name the coupling", "program": "dft", "known_error": "In our tests on 44 semiconductors without heavy atoms, none an oxide, G₀W₀ from r²SCAN missed the measured band gap by 0.15 eV on average, and was more often too wide."}, "notes": ["For the gap with spin–orbit coupling, each band edge is moved as the coupling moves it in r²SCAN.", "Excitons absorb light below this gap: by some tens of meV in a covalent semiconductor, by up to several tenths of an eV in an oxide, and by 1 to 4 eV where molecular ions or separate groups, such as NO₂⁻ or VO₄³⁻, hold them.", "The DFT code gives the quasiparticle levels, and our own scripts extrapolate them in plane waves and k-points and interpolate them onto a denser mesh of k-points.", "Coordinates of k are in the reciprocal axes of the conventional cell."], "caution": "Some of these results are doubtful; see the notes after them.", "values": {"band_gap_eV": 2.92, "gap_type": "indirect, but nearly direct", "valence_top_at": "near k = (1, 1, 0.2)", "conduction_bottom_at": "near k = (0, 0.39, 0.14)", "least_direct_gap_eV": 2.96, "least_direct_gap_at": "near k = (0, 0.49, 0.08)", "numerical_error_eV": 0.06, "quasiparticle_weight_at_valence_top": 0.75, "quasiparticle_weight_at_conduction_bottom": 0.78, "gap_between_the_same_states_in_r²SCAN_eV": 1.85, "gap_between_the_same_states_with_bare_exchange_eV": 8.3, "band_gap_with_spin_orbit_eV": 2.89, "valence_top_with_spin_orbit_at": "Γ", "conduction_bottom_with_spin_orbit_at": "near k = (0, 0.33, 0.17)", "least_direct_gap_with_spin_orbit_eV": 2.91}, "measured": ["Measured on GeSe2 (P21/c): band gap 2.5 eV (crystalline).", "Measured on GeSe2 (amorphous): optical gap 2.1 eV (298 K).", "Measured on GeSe2 (amorphous): optical gap 2.2 eV (optical absorption).", "Measured on GeSe2 (amorphous, glass): optical gap 2.24 eV (approximate)."], "structure": {"cell": {"a": 12.382, "b": 23.671, "c": 7.163}, "sites": [["Ge", "8a", 0, 0, 0], ["Ge", "16b", 0.1235, 0.1383, -0.0163], ["Se", "16b", 0.0484, 0.0746, 0.2051], ["Se", "16b", 0.0579, 0.1288, 0.6748], ["Se", "16b", 0.0866, 0.2306, 0.0891]], "relaxed_in": "r²SCAN+rVV10", "starting_structure": "a calculated one from the Materials Project"}, "ground_state": {"method": "r²SCAN+rVV10", "program": "dft", "energy_above_hull_meV_per_atom": 11, "band_gap_eV": 1.83, "magnetic_order": "none"}, "notes_on_the_results": {"notes": ["G₀W₀ starts from r²SCAN without rVV10, whose gap on this structure is 1.85 eV.", "Other k-points, in another valley or along a flat band, lie so near an edge in energy that whether the gap is direct is too close to tell. Taken at face value, the valence band is 0.02 eV lower at the zone-boundary point k = (1, 0, 0) than at a point near k = (1, 1, 0.2).", "On 15 k-points, with the screening and the empty bands cut off at 100 eV, G₀W₀'s gap is an unconverged 2.89 eV. Extrapolating the mesh, from 8 and 15 points, changes that by +0.04 eV. Extrapolating the basis, by runs with harder PAW files and cutoffs of up to 260 eV on a coarser mesh, and by a remainder that is fitted to higher cutoffs in small cells, changes it by −0.01 eV. An edge lies between the mesh's points, where the correction is interpolated. The numerical error is about ±0.06 eV, mostly from the basis.", "Spin–orbit coupling changes r²SCAN's gap by under 0.02 eV.", "The remaining notes are on the crystal's structure and ground state.", "The crystal lies 11 meV per atom above another structure of this formula, one from the Materials Project in space group I-42d."]}, "run_times": {"this_property": ["G₀W₀@r²SCAN quasiparticle energies with their ground state, 3 runs (18 atoms): from 31 s (2×2×2 k-mesh, 1,330 bands, 100 eV screening cutoff) to 2.4 min (3 k-points, 2,664 bands, 165 eV screening cutoff) on 16 vCPUs, summing to 4.3 min.", "G₀W₀@r²SCAN quasiparticle energies with their ground state, 2 runs (18 atoms, 3 k-points): 1.8 min (1,330 bands, 100 eV screening cutoff) and 3.8 min (1,420 bands, 105 eV screening cutoff) on 4 vCPUs (AMD EPYC).", "G₀W₀@r²SCAN quasiparticle energies with their ground state (18 atoms, 3 k-points, 5,134 bands, 260 eV screening cutoff): 6.2 min on 60 vCPUs (AMD EPYC).", "r²SCAN+rVV10 single point with band energies, 2 runs (18 atoms, 21 k-points): 18 s (bands at 6 k-points) and 83 s (bands at 5 k-points) on 4 vCPUs (AMD EPYC).", "r²SCAN single point, 2 runs (18 atoms): 23 s (21 k-points) and 60 s (81 k-points) on 4 vCPUs (Intel Xeon 6975P-C).", "r²SCAN single point with band energies, 5 runs (18 atoms, 21 k-points): from 15 s (bands at 5 k-points) to 74 s (bands at 20 k-points) on 4 vCPUs, summing to 3.5 min.", "r²SCAN+SOC single point with band energies (18 atoms, 21 k-points, with a search for the band edges over many further k-points): 5 s on one H100 GPU.", "Together these used 8.1 vCPU-hours and 5 s of an H100."]}}